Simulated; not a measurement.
{"formula": "La4NSeS2", "space_group": "P2/m", "property": "electric field gradients and quadrupole couplings", "method": {"name": "r²SCAN", "program": "dft", "known_error": "In our tests on 74 crystals, 83 quadrupole couplings of various elements lay typically 10% from the measured ones, and within 25% four times in five, though small ones can be far off."}, "notes": ["The gradients are for atoms at rest. Vzz is the tensor's principal value of largest size. A coupling is the size of eQVzz/h, for the isotope's tabulated quadrupole moment Q (Stone, IAEA, INDC(NDS)-0833, 2021). A site's number counts its element's sites in the structure's order."], "caution": "Some of these results are doubtful; see the notes after them.", "structure": {"cell": {"a": 7.087, "b": 4.059, "c": 7.231, "beta": 108.92}, "sites": [["La", "2m", 0.2399, 0, 0.7782], ["La", "2n", 0.2232, 0.5, 0.215], ["N", "1a", 0, 0, 0], ["Se", "1f", 0, 0.5, 0.5], ["S", "1e", 0.5, 0.5, 0], ["S", "1g", 0.5, 0, 0.5]], "relaxed_in": "r²SCAN", "starting_structure": "a calculated one from the Alexandria database"}, "values": {"sites": {"La1": {"Vzz_1e21_V_per_m2": 1.09, "asymmetry": 0.99, "isotope": "139La", "quadrupole_coupling_size_MHz": 5.4, "highest_NQR_line_MHz": 1.04}, "La2": {"Vzz_1e21_V_per_m2": -0.85, "asymmetry": 0.28, "isotope": "139La", "quadrupole_coupling_size_MHz": 4.24, "highest_NQR_line_MHz": 0.902}, "N": {"Vzz_1e21_V_per_m2": -0.32, "asymmetry": 0.72, "Vzz_axis": "towards a neighbouring La", "isotope": "14N", "quadrupole_coupling_size_MHz": 0.157, "highest_NQR_line_MHz": 0.146}, "Se": {"Vzz_1e21_V_per_m2": -1.08, "asymmetry": 0.71}, "S1": {"Vzz_1e21_V_per_m2": -0.27, "asymmetry": 0.46, "isotope": "33S", "quadrupole_coupling_size_MHz": 0.452, "highest_NQR_line_MHz": 0.234}, "S2": {"Vzz_1e21_V_per_m2": -0.81, "asymmetry": 0.64, "isotope": "33S", "quadrupole_coupling_size_MHz": 1.36, "highest_NQR_line_MHz": 0.727}}}, "ground_state": {"method": "r²SCAN", "program": "dft", "energy_above_hull_meV_per_atom": 68, "magnetic_order": "none"}, "notes_on_the_results": {"notes": ["By Löwdin's projections, N's p orbital along the axis of Vzz holds 1.38 electrons, and the two across it 1.37 each on average. These counts move charge from anions to cations, so they compare only between sites with like neighbours, and to about 0.03 electron. In our tests an imbalance of under 0.2 electron followed the gradient poorly.", "At La1, La2, Se, S1 and S2, a coarser mesh of k-points may change the gradient by up to a quarter, or by 0.04 × 10²¹ V/m² where it is small.", "Where the asymmetry is near 1, Vzz's sign and axis say little."]}, "run_times": {"this_property": ["r²SCAN single point with electric field gradients, 2 runs (8 atoms): 16 s (960 k-points) and 39 s (1,920 k-points) on 16 vCPUs.", "r²SCAN single point (8 atoms, 420 k-points): 14 s on 16 vCPUs (AMD EPYC).", "Together these used 18 vCPU-minutes."]}}